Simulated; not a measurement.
{"formula": "Ti2CBi", "space_group": "R-3m", "property": "plasma frequency and Fermi velocity", "method": {"name": "r²SCAN", "program": "The DFT code and BoltzTraP2 26.3.1", "known_error": "In our tests on 28 metals, its plasma frequencies missed the measured ones by 13% in the median and were mostly too high, most of all in the magnets Fe and FeSn, at 1.7 and 2.6 times the measured."}, "notes": ["BoltzTraP2 interpolated the bands from 319 irreducible k-points. The sums over the Fermi surface are at 300 K, without spin–orbit coupling. The plasma frequency is Drude's, unscreened. All electrons are taken to have one mean free path λ, which isn't calculated. Correlations that make electrons heavier are left out.", "These are the figures of the magnetic order that is given, and can change much with that order."], "caution": "The crystal's structure or ground state is in some doubt; see the notes after the results.", "structure": {"cell": {"a": 3.288, "c": 20.658}, "sites": [["Ti", "6c", 0, 0, 0.2838], ["C", "3a", 0, 0, 0], ["Bi", "3b", 0, 0, 0.5]], "relaxed_in": "r²SCAN", "starting_structure": "a calculated one from the Alexandria database"}, "values": {"plasma_frequency_eV": 5.26, "rms_fermi_velocity_1e5_m_per_s": 5.07, "resistivity_times_mean_free_path_1e-16_ohm_m2": 10.1, "lowest_plasma_frequency_eV": 3.05, "highest_plasma_frequency_eV": 6.07, "resistivity_times_mean_free_path_along_best_axis_1e-16_ohm_m2": 7.85, "resistivity_times_mean_free_path_along_worst_axis_1e-16_ohm_m2": 24.4, "spin_polarisation_of_current_percent": -4}, "ground_state": {"method": "r²SCAN", "program": "dft", "energy_above_hull_meV_per_atom": 81, "magnetic_order": "ferromagnetic", "kind_of_order_is_decided_in_this_method": false}, "notes_on_the_results": {"notes": ["The plasma frequency is 6.07 eV in the ab plane and 3.05 along c, with a root mean square of 5.26.", "The resistivity times λ is 7.85 × 10⁻¹⁶ Ω m² in the ab plane and 24.4 along c, with a harmonic mean of 10.1.", "The mean plasma frequency is 3.65 eV for the majority spin and 3.79 eV for the minority spin, which add in squares. In these sums the two spins have 0.37 and 0.29 states per eV and atom, with root-mean-square velocities of 4.69 and 5.51 × 10⁵ m/s. With one relaxation time, the current's spin polarisation is 4%, in favour of the minority spin.", "The remaining notes are on the crystal's structure and ground state.", "The crystal lies 81 meV per atom above another structure of this formula, one built by analogy with a form of Ti₂AuC, in space group P2_1/m.", "The magnetic order is undecided, since the lowest states are too close to rank with confidence. DFT often gives a metal weak moments that the real one lacks, so this one's may not be real."]}, "run_times": {"this_property": ["r²SCAN single point with band energies, 3 runs (4 atoms, 3,200 k-points, spin-polarised): from 9 s (bands at 319 k-points) to 22 s (bands at 320 k-points) on 16 vCPUs (Intel Xeon), summing to 42 s.", "BoltzTraP2, band interpolation and Boltzmann transport, 2 runs (4 atoms): 7 s (8 bands, 144 irreducible k-points) and 9 s (9 bands, 319 irreducible k-points) on 4 vCPUs (AMD EPYC).", "Together these used 12 vCPU-minutes."]}}